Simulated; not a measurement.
{"material": "amorphous Ni₅₄Si₂₇Zr₁₉", "nominal_atomic_percent": {"Ni": 54.0, "Si": 27.0, "Zr": 19.0}, "how_its_cells_were_made": "The learned potential PET-MAD-S 1.6 cooled 6 melts of about 100 atoms (starting temperature 2000 to 2300 K) at 22 to 26 K/ps, with its pressure corrected to DFT's, to 45% of their starting temperature, and then to 300 K in a few ps. VASP, in r²SCAN at one k-point, without spin, then relaxed each glass's atoms and volume at 0 K. So fast a quench leaves more disorder than a real glass has, and the composition may really crystallise or unmix.", "cell": "Number 4 of 6. One cell's values scatter about the glass's.", "atoms_in_the_cell": {"Ni": 54, "Si": 27, "Zr": 19}, "structure": {"method": "A learned potential's quench, relaxed in r²SCAN by VASP.", "cubic_cell_side_angstrom": 10.96, "positions_angstrom": {"Ni": [[0.17, 9.71, 9.59], [7.41, 1.04, 0.16], [0.28, 6.12, 6.92], [3.34, 10.49, 6.18], [7.43, 5.61, 4.17], [6.93, 9.04, 7.9], [0.94, 9.91, 5.67], [6.84, 3.61, 0.4], [5.77, 10.77, 6.5], [6.48, 6.13, 0.38], [5.95, 7.39, 5.01], [1.54, 1.37, 6.75], [1.21, 5.26, 1.12], [1.47, 0.78, 9.75], [6.49, 5.13, 6.4], [4.6, 2.32, 0.63], [3.24, 3.33, 6.86], [8.0, 8.02, 0.53], [9.88, 9.56, 1.58], [8.51, 2.15, 6.5], [4.17, 3.65, 9.31], [3.8, 8.16, 10.87], [8.28, 10.47, 3.54], [2.28, 5.6, 5.5], [0.52, 6.99, 9.33], [1.51, 2.95, 8.69], [9.73, 3.74, 8.97], [0.38, 2.87, 10.95], [4.47, 9.42, 8.59], [8.46, 3.72, 2.32], [9.57, 0.06, 5.72], [4.54, 3.13, 3.03], [5.74, 8.4, 1.34], [10.03, 0.73, 10.87], [3.11, 8.26, 4.86], [0.19, 0.45, 3.78], [2.31, 5.3, 8.35], [4.43, 6.17, 9.59], [0.34, 4.34, 4.74], [0.67, 6.37, 3.58], [7.96, 7.24, 9.18], [5.6, 7.07, 7.65], [7.8, 9.14, 5.53], [6.18, 0.27, 8.81], [8.0, 1.95, 8.9], [10.38, 7.19, 1.8], [2.43, 2.79, 1.85], [4.87, 1.28, 4.73], [3.31, 9.67, 1.89], [8.92, 1.89, 4.0], [0.97, 8.93, 3.18], [9.59, 7.02, 5.13], [1.28, 8.41, 0.56], [6.88, 3.23, 4.64]], "Si": [[2.5, 10.41, 3.98], [7.98, 0.01, 7.34], [2.6, 2.54, 10.62], [10.04, 9.25, 4.42], [2.53, 9.76, 10.05], [5.88, 2.25, 9.77], [0.65, 4.76, 9.83], [4.83, 8.75, 6.35], [10.07, 8.07, 10.65], [2.25, 4.67, 3.2], [4.47, 5.11, 7.55], [8.98, 2.73, 0.04], [9.59, 5.46, 3.25], [6.39, 4.47, 2.48], [0.94, 7.64, 5.37], [1.48, 10.29, 7.8], [9.6, 5.93, 8.45], [7.35, 10.06, 1.55], [7.22, 0.77, 5.08], [3.89, 0.96, 2.43], [0.99, 3.91, 6.82], [5.92, 7.98, 9.89], [7.71, 7.05, 6.63], [9.43, 0.79, 2.05], [2.38, 6.49, 10.51], [10.69, 2.12, 5.41], [5.58, 6.74, 2.78]], "Zr": [[6.64, 1.67, 2.5], [2.45, 2.27, 4.58], [9.18, 5.44, 0.36], [8.35, 10.02, 9.89], [10.37, 1.24, 8.2], [8.09, 7.84, 3.08], [5.89, 2.54, 6.9], [2.56, 7.77, 7.68], [3.65, 1.1, 8.38], [4.18, 4.87, 0.94], [9.96, 8.66, 7.41], [5.39, 9.78, 3.75], [2.86, 7.24, 2.38], [10.9, 3.08, 2.56], [7.06, 4.71, 8.92], [9.06, 4.48, 5.98], [1.28, 0.23, 1.34], [5.02, 10.66, 0.15], [4.62, 5.03, 4.68]]}}, "density": {"method": "The volume that VASP's r²SCAN gave after the learned potential's quench.", "known_error": "Against 31 measured amorphous metals it was 3% high on average, and its root-mean-square error in a change was 9%.", "g_per_cm3": 7.14}, "resistivity": {"method": "Calculated by the Kubo–Greenwood formula, in r²SCAN without spin, by our plane-wave PAW DFT code, at 500 eV on a shifted 3×3×3 mesh. The formula's delta function is broadened to a half-width of 0.1 eV at 1/e of its height. The conductivity is averaged over the axes. The structure is VASP's relaxed one, with no thermal motion, so the temperature enters only by the Fermi function. Spin–orbit coupling, localisation beyond the cell, and a real sample's impurities, voids and surfaces are left out.", "known_error": "It narrowly missed our bar on 93 measured amorphous metals with under 40% of Mn, Fe and Co. It was about 10% low on average, and the root-mean-square error of the logarithm was 26% (32% among films), against 53% for one constant. By a split made afterwards, the 71 that are based on transition metals give 21% against 28%, with 83% of clearly different pairs in the right order, where our bar is 85%. All ten that measure over 300 µΩ cm came out at 0.4 to 0.7 of that. Only one of the 93 held nitrogen, and none was a boride or phosphide of an early transition metal.", "at_300_k_microohm_cm": 202.0, "at_other_broadenings_microohm_cm": {"0.05 eV": 203.0, "0.2 eV": 201.0, "0.4 eV": 192.0}, "notes_on_the_results": {"cautions": ["The ten checked alloys that were calculated at over 200 µΩ cm came out at 0.5 to 1.4 of their measured values, and mostly too low."]}}, "density_of_states": {"method": "Our sums over the same levels, in r²SCAN without spin, by our plane-wave PAW DFT code, each broadened by exp(−x²/s²) with s = 0.15 eV, and counting both spins.", "known_error": "It wasn't checked against measurements. A measured Sommerfeld coefficient is larger than the bare one, by the electrons' coupling to vibrations and spins.", "at_the_fermi_level_per_ev_and_atom": 0.54}, "run_times": ["r²SCAN ground state and Kubo–Greenwood sums in our DFT code (100 atoms): 170 s on 16 vCPUs (AMD EPYC)."]}